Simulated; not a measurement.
{"formula": "Ca3Al2Si3O12", "space_group": "Ia-3d", "property": "sound speeds, the Debye temperature, and rough estimates of the thermal conductivity", "method": {"name": "Christoffel's equation for sound, starting from the crystal as relaxed in revTPSS", "program": "VASP 6.6.1", "run_in": "revTPSS", "by_quantity": ["Debye temperature, longitudinal speed of sound, transverse speed of sound: revTPSS, from the elastic constants"], "in_general": "The elastic constants, from strained cells in the ground state's own method, give the speeds and the Debye temperature. Cahill's model gives the conductivity of a glass, and Slack's formula a rough one for the crystal, with no scattering calculated and the anharmonicity guessed from Poisson's ratio. In our test on 51 measured crystals, with r²SCAN's elastic constants, Slack's was typically off by a factor of 2.6, either way. The ground state's own program gives the stresses. Our own scripts fit the elastic constants to them, and apply the published formulas."}, "structure": {"cell": {"a": 11.884}, "sites": [["Ca", "24c", 0.125, 0, 0.25], ["Al", "16a", 0, 0, 0], ["Si", "24d", 0.375, 0, 0.25], ["O", "96h", 0.038, 0.0456, 0.6511]], "relaxed_in": "revTPSS", "starting_structure": "a measured one from the Crystallography Open Database"}, "values": {"longitudinal_sound_speed_of_a_polycrystal_in_km/s": 9.12, "shear_sound_speed_of_a_polycrystal_in_km/s": 5.34, "Debye_mean_of_the_sound_speeds_in_km/s": 5.92, "highest_sound_speed_in_any_direction_in_km/s": 9.26, "lowest_sound_speed_in_any_direction_in_km/s": 5.22, "acoustic_impedance_of_a_polycrystal_in_MRayl": 32.5, "Debye_temperature_from_the_elastic_constants_in_K": 805, "least_lattice_thermal_conductivity_at_300_K_by_Cahill's_model_in_W/(m_K)": 1.57, "lattice_thermal_conductivity_at_300_K_by_Slack's_formula_in_W/(m_K)": 7.1}, "notes_on_the_results": {"notes": ["Sound, from the elastic constants by VASP's revTPSS: in a polycrystal 9.12 km/s lengthwise and 5.34 in shear, from a bulk modulus of 161 GPa, a shear modulus of 102 GPa and a density of 3.56 g/cm³. Its acoustic impedance is 32.5 MRayl.", "The three waves' speeds in km/s are 9.26, 5.22 and 5.22 along a. Over all directions they range from 5.22 to 9.26.", "Debye temperature: 805 K, from a mean speed of 5.92 km/s, which is over the single crystal's directions and weights the slowest waves most.", "Cahill's model gives 1.57 W/(m K) at 300 K for the conductivity that its lattice would have as a glass, which is roughly the least that it could have.", "Slack's formula gives 7.1 W/(m K) at 300 K, for 80 atoms in the primitive cell and a Grüneisen parameter of 1.45, which is only guessed from Poisson's ratio, 0.24. No scattering of phonons was calculated."]}, "run_times": {"this_calculation": ["The learned potential PET-OMat, finite-difference Hessian to precondition DFT's relaxation, 2 runs (80 atoms): 19 to 20 s each on 4 vCPUs (Intel Xeon).", "VASP, revTPSS relaxation in a fixed cell for the elastic constants, 2 runs (80 atoms, 3×3×3 k-mesh, 3 steps): 23 min each on 32 vCPUs (AMD EPYC).", "Together these used 25 vCPU-hours."]}}